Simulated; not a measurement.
{"title": "Next cycle's ligand exchange, on α-cristobalite SiO₂(101) with 4.9 single silanols per nm²: first LaCp₃ binds at O–H and loses Cp as CpH; then H₂O replaces the grafted group's Cp with OH, releasing CpH (twice); and in this step ZrCl₄ binds at the grafted group's O–H and loses Cl as HCl", "sort": "next cycle's ligand exchange", "process": "Steps of this sort occur in a precursor's half-cycle of atomic layer deposition. These molecules and this surface are one of many combinations that were calculated for comparison, and need not be a working process.", "equation": "La–O–H* + ZrCl₄ → La–O–ZrCl₃* + HCl", "notation": "A star marks what is bound to the surface. The atoms before a grafted atom count the surface's hydrogens that its ligands have taken, and it may be bonded to more. Cp is cyclopentadienyl.", "surface": "α-cristobalite SiO₂(101) with 4.9 single silanols per nm², carrying the product of O–H* + LaCp₃ → O–La(C₅H₅)₂* + CpH, and then of O–La(C₅H₅)₂* + H₂O → O–La(C₅H₅)(OH)* + CpH, and then of O–La(C₅H₅)(OH)* + H₂O → O–La(OH)₂* + CpH. Its La atom is bonded to two O and two OH of the face's own", "molecules": ["LaCp₃, tris(cyclopentadienyl)lanthanum", "H₂O, water", "ZrCl₄, zirconium tetrachloride", "HCl, hydrogen chloride"], "series": [{"series": "on α-cristobalite SiO₂(101) with 4.9 single silanols per nm²: first LaCp₃ binds at O–H and loses Cp as CpH; then H₂O replaces the grafted group's Cp with OH, releasing CpH (twice); and in this step MCl₄ binds at the grafted group's O–H and loses Cl as HCl", "what_changes": "the central atom M", "here": "Zr"}, {"series": "on α-cristobalite SiO₂(101) with 4.9 single silanols per nm²: first LaCp₃ binds at O–H and loses Cp as CpH; then H₂O replaces the grafted group's Cp with OH, releasing CpH (twice); and in this step ZrL₄ binds at the grafted group's O–H and loses L as HL", "what_changes": "the ligand L", "here": "Cl"}, {"series": "on α-cristobalite SiO₂(101) with 4.9 single silanols per nm², at a grafted M–OH: ZrCl₄ binds at O–H and loses Cl as HCl", "what_changes": "the hydroxide or amide that is grafted beneath", "here": "La(OH)₂"}], "method": {"slab": "The slab was cut from the bulk crystal, with two sheets of tetrahedra. Its lowest layers are held at the bulk's places, and their cut bonds are capped with H. Its top was annealed with the learned potential PET-MAD-S 1.6, and r²SCAN+rVV10 then chose among several forms. The cell has r²SCAN+rVV10's own lattice constants. For this record DFT relaxed all but the 40 held atoms of the slab's 116 (LaSi₃₂H₁₇O₆₆), in a periodic cell of 12.86 by 12.86 Å at 99° (1.63 nm²) that is 25 Å high. Any DFT that went into making the slab beforehand, as for its lattice constants, was done in our DFT code, another plane-wave PAW code.", "dft": "Plane-wave PAW DFT in VASP 6.6.1, with a cutoff of 500 eV, the Γ point alone, Gaussian smearing of 0.01 eV and a dipole correction. Each gas is one molecule in a box, at the same cutoff. The PAW datasets are VASP's Cl_h, H_GW, La_GW, O_GW_new, Si and Zr_sv_GW, whose projectors are applied in real space on slabs. Structures were converged on r²SCAN+rVV10's own forces, to 0.03 eV/Å unless a doubt says otherwise, by our optimiser, in which a learned potential only chooses the next point. Each energy is then a single point from a fresh start, with its total moment held at a whole number. Where a closed shell on a slab had orbitals that polarise easily, or a narrow gap, a start with opposed moments was tried too, and a triplet if that won, if the gap was narrow or, in r²SCAN+rVV10, if one atom had filled and empty levels close together. A molecule with a small gap was tried at other total moments. Other methods began from r²SCAN+rVV10's moments, and on a slab kept an open shell's total. The lowest state is given, and that search can miss a lower one. The values in HSE06-D3(BJ), rev-vdW-DF2 and RPBE are such single points on r²SCAN+rVV10's structures, and not those methods' own minima or saddles. RPBE has no dispersion term, so can put a state that dispersion binds, as it does a large adsorbed molecule, far too high. Short launches in RPBE start each run, seed its spins, and print the charges of r²SCAN+rVV10's orbitals, which they then hold still. Their energies and forces, of which VASP can warn, aren't used.", "search": "Paths were searched with the potential PET-MAD (PET-MAD-S 1.6, learned from r²SCAN without spin), with D3(BJ) added. From 4 choices of reacting atoms it relaxed 224 poses with the bonds half made, tried to climb from 32 of them to saddles, and drove the bonds from 20 other starts, and found 35 paths, repeats included. A second learned potential made 172 further searches for saddles and relaxed 200 poses of the adsorbed gas. 9 of the lowest paths were then tried in DFT. The record gives one that runs downhill from the gas if there is one, and otherwise the lowest, preferring those without side reactions. Each saddle has a negative curvature in DFT, and was followed down on both sides. A lower path, or another reaction altogether, may exist. Any barrier between the gas and the path's start wasn't searched for in DFT.", "zero_point_terms": "They are harmonic, from the vibrations of 10 atoms at and around the reacting bonds, with all the others held. Each is for r²SCAN+rVV10's own states, and needn't suit a method whose value is between others. DFT's are from central differences of 0.03 Å, which soften the turning of an X–H, so that a free H₂'s or HF's reads up to about 200i cm⁻¹. "}, "known_errors": ["This sort of step missed our check against measurements. Against 4 measured apparent activation energies, of silanes with silica's OH and of water with Al–CH₃, with zero-point terms added, r²SCAN+rVV10 was off by 0.27 eV on average (31% of their mean size), and too low in 2. On the same structures the error was 0.26 eV (30%) in HSE06-D3(BJ), 0.28 eV (33%) in rev-vdW-DF2, 0.48 eV (56%) in RPBE. Of 5 differences over 0.3 eV between those cases, r²SCAN+rVV10 had the right sign in 3, and was off by 0.45 eV (55%) on average. One reference was measured in supercritical CO₂, and one is our slope through two measured rates. No barrier of a metal precursor, or on a nitride, was checked. As a rough test of energies, one molecule's ligand exchanges in r²SCAN+rVV10 released this share of a whole cycle's measured heat, which includes the film's condensation: 72% for Al₂O₃. These checks, and any counts of repeated searches, are from calculations in our DFT code, another code. On our DFT code's structures for 81 cases, VASP's barriers and energies differed from that code's by a mean 0.016 eV in r²SCAN+rVV10 (1.4% of their mean size), by 0.009 eV or less in HSE06-D3(BJ) and RPBE (under 1%), and by 0.031 eV in rev-vdW-DF2 (3%). In the 38 quickest of 64 cases that were repeated whole, r²SCAN+rVV10's values differed by a median 0.013 eV (1%). But three of those searches ended with another path or site, and had values up to fourfold, or 1.5 eV, apart.", "In 97 random steps of this kind, searched with one potential, a second search with twice the tries found a path more than 0.1 eV lower, or one with no barrier, in 16, where barriers averaged 0.9 eV. Three slower ones hadn't ended, and neither search can find a mechanism that wasn't among its routes.", "In our DFT code, a finer k-mesh moved barriers and reaction energies by under 0.01 eV on average (under 1%), and by 0.17 eV at most.", "Energies are electronic ones, extrapolated to no smearing, with no zero-point, thermal or entropy terms and no spin–orbit coupling. They hold for this slab and coverage, and the slab's size wasn't varied for this case."], "doubts": ["Some of these results are doubtful; see the notes after them."], "reacting_bonds": {"site_and_mechanism": "at an OH bonded to one La, with that group's own hydrogen", "bonds_to_form": ["H116–Cl118", "Zr117–O115"], "bonds_to_break": ["O115–H116"], "bonds_free_to_break_or_stay": ["Zr117–Cl118"]}, "outcome": "Two saddles were found on the path. The path's largest rise is from the path's start to the products apart.", "values": [{"quantity": "barrier", "definition": "The energy of saddle 2 less that of the path's start. It's the path's largest rise from a minimum to a later saddle.", "eV": {"r²SCAN+rVV10": 1.19, "HSE06-D3(BJ)": 1.18, "rev-vdW-DF2": 1.05, "RPBE": 0.9}, "agreement": "The slab's 3 methods with dispersion span 0.14 eV, or 12% of r²SCAN+rVV10's value.", "zero_point_term_to_add_eV": {"r²SCAN+rVV10": -0.11}}, {"quantity": "saddle's energy from the gas", "definition": "The energy of saddle 2 less that of the reactants apart. It's negative where the saddle lies below the gas's level.", "eV": {"r²SCAN+rVV10": -1.07, "HSE06-D3(BJ)": -1.16, "rev-vdW-DF2": -0.95, "RPBE": -0.17}, "agreement": "The slab's 3 methods with dispersion agree on the sign, and span 0.21 eV, or 20% of r²SCAN+rVV10's value. RPBE, without dispersion, has the same sign as r²SCAN+rVV10.", "zero_point_term_to_add_eV": {"r²SCAN+rVV10": -0.05}}, {"quantity": "reverse barrier, out of an earlier well", "definition": "The energy of saddle 1 less that of intermediate 2. It's the largest such rise on the way back from the path's end. Intermediate 2 comes before the step's own change is complete, and from the path's end back to it the largest rise is only 0.06 eV in r²SCAN+rVV10.", "eV": {"r²SCAN+rVV10": 0.33, "HSE06-D3(BJ)": 0.3, "rev-vdW-DF2": 0.28, "RPBE": 0.29}, "agreement": "The slab's 3 methods with dispersion span 0.05 eV, or 15% of r²SCAN+rVV10's value.", "zero_point_term_to_add_eV": {"r²SCAN+rVV10": -0.06}}, {"quantity": "largest rise", "definition": "Each method's own largest rise from one state to a later one, between the reactants and the products, among the states that it calculated. In r²SCAN+rVV10 it's from the path's start to the products apart.", "eV": {"r²SCAN+rVV10": 1.48, "HSE06-D3(BJ)": 1.4, "rev-vdW-DF2": 1.26, "RPBE": 0.9}, "agreement": "The slab's 3 methods with dispersion span 0.22 eV, or 15% of r²SCAN+rVV10's value.", "zero_point_term_to_add_eV": {"r²SCAN+rVV10": -0.14}}, {"quantity": "adsorption energy", "definition": "The energy of the path's start less that of the reactants apart. It's negative where the gas binds, before it reacts. Only places near the reacting sites were searched.", "eV": {"r²SCAN+rVV10": -2.26, "HSE06-D3(BJ)": -2.34, "rev-vdW-DF2": -2.0, "RPBE": -1.07}, "agreement": "The slab's 3 methods with dispersion agree on the sign, and span 0.34 eV, or 15% of r²SCAN+rVV10's value. RPBE, without dispersion, has the same sign as r²SCAN+rVV10.", "zero_point_term_to_add_eV": {"r²SCAN+rVV10": 0.06}}, {"quantity": "reaction energy", "definition": "The energy of the products apart less that of the reactants apart. It's negative where the step releases energy. The surface after was relaxed from this path's end, and may not be in its lowest form.", "eV": {"r²SCAN+rVV10": -0.79, "HSE06-D3(BJ)": -0.95, "rev-vdW-DF2": -0.73, "RPBE": -0.43}, "agreement": "The slab's 3 methods with dispersion agree on the sign, and span 0.22 eV, or 28% of r²SCAN+rVV10's value. RPBE, without dispersion, has the same sign as r²SCAN+rVV10.", "zero_point_term_to_add_eV": {"r²SCAN+rVV10": -0.08}}, {"quantity": "reaction energy to the lowest product found", "definition": "The same equation's energy, to the lowest product of a separate search over sites and conformers, which a learned potential proposed and DFT relaxed. No path to that product was calculated. This case's series take this value. Its route or site, before it relaxed: from another case's search, with the protons on and beside the graft free to move. In it O98 is bonded to Si74 and La112; H102 is bonded to O113; O105 is bonded to Si81, Zr117 and La112; H109 is bonded to O113; O113 is bonded to H102, H109 and La112; O115 is bonded to H116, Zr117 and La112; H116 is bonded to O115; Zr117 is bonded to O105, O115, Cl121, Cl119 and Cl120.", "eV": {"r²SCAN+rVV10": -1.68, "HSE06-D3(BJ)": -1.79, "rev-vdW-DF2": -1.48, "RPBE": -0.82}, "agreement": "The slab's 3 methods with dispersion agree on the sign, and span 0.31 eV, or 18% of r²SCAN+rVV10's value. RPBE, without dispersion, has the same sign as r²SCAN+rVV10."}, {"quantity": "reaction energy before anything leaves", "definition": "The energy of the path's end less that of the reactants apart.", "eV": {"r²SCAN+rVV10": -1.13, "HSE06-D3(BJ)": -1.19, "rev-vdW-DF2": -1.02, "RPBE": -0.23}, "agreement": "The slab's 3 methods with dispersion agree on the sign, and span 0.17 eV, or 15% of r²SCAN+rVV10's value. RPBE, without dispersion, has the same sign as r²SCAN+rVV10.", "zero_point_term_to_add_eV": {"r²SCAN+rVV10": -0.03}}, {"quantity": "desorption energy of what leaves", "definition": "The energy of the products apart less that of the path's end. It includes the surface's relaxation afterwards, and no barrier to it was searched for.", "eV": {"r²SCAN+rVV10": 0.34, "HSE06-D3(BJ)": 0.25, "rev-vdW-DF2": 0.29, "RPBE": -0.2}, "agreement": "The slab's 3 methods with dispersion agree on the sign, and span 0.09 eV, or 26% of r²SCAN+rVV10's value. RPBE, without dispersion, has the opposite sign to r²SCAN+rVV10.", "zero_point_term_to_add_eV": {"r²SCAN+rVV10": -0.04}}], "rate_constants": {"about": "log₁₀ of rates in s⁻¹ over one saddle at one site, by harmonic transition-state theory. Each takes its method's energies, and r²SCAN+rVV10's quantum vibrations of the atoms that the zero-point terms cover, with those under 50 cm⁻¹ raised to that. The spread is that of the methods with dispersion. It isn't the whole error, since tunnelling, other paths, anharmonic motion and the other atoms' entropy are left out. None is given where a barrier is too low for the theory, or from a molecule that the method binds by under 3kT. They haven't been checked against measurements, and aren't rates of growth or etching.", "tables": [{"of": "From the path's start over saddle 2. The molecule can desorb instead, so this doesn't rank gases by how readily they react. The products lie above this saddle, so the whole step can be far slower.", "rates": [{"celsius": 100, "log10_per_second": {"r²SCAN+rVV10": -1.2, "HSE06-D3(BJ)": -1.0, "rev-vdW-DF2": 0.8, "RPBE": 2.8}, "spread_in_decades": 2.0}, {"celsius": 200, "log10_per_second": {"r²SCAN+rVV10": 2.0, "HSE06-D3(BJ)": 2.1, "rev-vdW-DF2": 3.5, "RPBE": 5.1}, "spread_in_decades": 1.5}, {"celsius": 300, "log10_per_second": {"r²SCAN+rVV10": 4.0, "HSE06-D3(BJ)": 4.2, "rev-vdW-DF2": 5.3, "RPBE": 6.6}, "spread_in_decades": 1.3}, {"celsius": 400, "log10_per_second": {"r²SCAN+rVV10": 5.5, "HSE06-D3(BJ)": 5.6, "rev-vdW-DF2": 6.6, "RPBE": 7.7}, "spread_in_decades": 1.1}]}, {"of": "Backwards from intermediate 2 over saddle 1.", "rates": [{"celsius": 100, "log10_per_second": {"r²SCAN+rVV10": 8.5, "HSE06-D3(BJ)": 8.9, "rev-vdW-DF2": 9.0, "RPBE": null}, "spread_in_decades": 0.5}, {"celsius": 200, "log10_per_second": {"r²SCAN+rVV10": 9.2, "HSE06-D3(BJ)": 9.6, "rev-vdW-DF2": 9.7, "RPBE": null}, "spread_in_decades": 0.5}, {"celsius": 300, "log10_per_second": {"r²SCAN+rVV10": 9.7, "HSE06-D3(BJ)": 10.0, "rev-vdW-DF2": 10.1, "RPBE": null}, "spread_in_decades": 0.4}, {"celsius": 400, "log10_per_second": {"r²SCAN+rVV10": 10.1, "HSE06-D3(BJ)": 10.3, "rev-vdW-DF2": 10.4, "RPBE": null}, "spread_in_decades": 0.3}]}]}, "notes": ["Where two minima follow each other on the path, the saddle between them wasn't located. They can differ in conformation or in bonding.", "In the search for the lowest product the protons around the graft could move. So its bridging O usually keeps an H, with a neighbouring group having lost one instead, and the graft can gain a further bond to the surface. The equation shows neither.", "HSE06-D3(BJ)'s exact exchange is on VASP's coarser grid (PRECFOCK = Fast). "], "states": {"about": "All of these are r²SCAN+rVV10's, unless a key names another method. An atom's number is its place in the cell, and a bonded neighbour is any atom within about 1.3 times the sum of the covalent radii, which at a saddle can be a mere contact. Energies count from the surface before the step, with any arriving gas far away. An imaginary wavenumber is from DFT's curvature along a direction that the optimiser's model gave, so its size is roughly a lower limit. Stiff vibrations are the harmonic ones above 1300 cm⁻¹, of the atoms around the reacting bonds alone. A slab's gap and edges are those of the whole thin slab at its k-points, surface states and underside included, so they aren't the material's own. Where a molecule has no bound empty level, its LUMO is a state of its box. The dipole is the whole cell's, and is positive where its positive end is on top. Bader's charges are from VASP's smooth valence density, in basins that critic2 found, and in tests lay up to 0.23 e from those of our DFT code (about 6% of Si's, and 10% of H's). ", "in_order": [{"state": "the surface before the step", "is": "a minimum", "lengths_Å": {"O115–H116": 0.96}, "stiff_vibrations_per_cm": [2874, 3186, 3855], "bonded_neighbours_Å": {"O115": "H116 0.96, La112 2.24", "H116": "O115 0.96"}, "bader_charges_e": {"O115": -1.36, "H116": 0.64}, "gap_eV": {"r²SCAN+rVV10": 5.7, "HSE06-D3(BJ)": 6.73}, "band_edges_from_the_vacuum_eV": {"r²SCAN+rVV10": {"highest_filled": -7.07, "lowest_empty": -1.37}, "HSE06-D3(BJ)": {"highest_filled": -7.95, "lowest_empty": -1.23}}, "dipole_e_Å": 0.16}, {"state": "the arriving gas", "is": "a molecule of ZrCl₄", "lengths_Å": {"Zr117–Cl118": 2.32}, "bonded_neighbours_Å": {"Zr117": "Cl120 2.32, Cl119 2.32, Cl118 2.32, Cl121 2.32", "Cl118": "Zr117 2.32"}, "bader_charges_e": {"Zr117": 2.34, "Cl118": -0.58}, "homo_lumo_gap_eV": {"r²SCAN+rVV10": 5.3, "HSE06-D3(BJ)": 6.2}}, {"state": "the path's start", "is": "a minimum", "energy_eV": -2.26, "lengths_Å": {"H116–Cl118": 2.83, "Zr117–O115": 2.03, "O115–H116": 0.97, "Zr117–Cl118": 2.44}, "stiff_vibrations_per_cm": [3359, 3684, 3708], "bonded_neighbours_Å": {"O115": "H116 0.97, Zr117 2.03, La112 2.50", "H116": "O115 0.97", "Zr117": "O115 2.03, Cl119 2.35, Cl121 2.36, Cl118 2.44, Cl120 2.53", "Cl118": "Zr117 2.44"}, "bader_charges_e": {"O115": -1.31, "H116": 0.66, "Zr117": 2.45, "Cl118": -0.66, "sum over the atoms from the gas": -0.13}, "gap_eV": {"r²SCAN+rVV10": 4.38, "HSE06-D3(BJ)": 5.56}, "dipole_e_Å": -0.38, "other_bonds_since_the_reactants": "La112–Cl120 formed, and H109–La112 parted"}, {"state": "saddle 1", "is": "a saddle", "energy_eV": -1.1, "lengths_Å": {"H116–Cl118": 1.63, "Zr117–O115": 1.93, "O115–H116": 1.14, "Zr117–Cl118": 3.67}, "angles_deg": {"O115–H116–Cl118": 172, "Zr117–Cl118–H116": 34, "H116–O115–Zr117": 106, "Cl118–Zr117–O115": 48}, "stiff_vibrations_per_cm": [1305, 3502, 3610], "bonded_neighbours_Å": {"O115": "H116 1.14, Zr117 1.93, La112 2.49", "H116": "O115 1.14, Cl118 1.63", "Zr117": "O115 1.93, Cl119 2.33, Cl121 2.33, Cl120 2.38", "Cl118": "H116 1.63"}, "bader_charges_e": {"O115": -1.27, "H116": 0.57, "Zr117": 2.41, "Cl118": -0.68}, "gap_eV": {"r²SCAN+rVV10": 3.97, "HSE06-D3(BJ)": 4.9}, "dipole_e_Å": -0.18, "other_bonds_since_the_reactants": "H109–La112 parted"}, {"state": "intermediate 1", "is": "a minimum", "energy_eV": -1.38, "lengths_Å": {"H116–Cl118": 1.85, "Zr117–O115": 1.91, "O115–H116": 1.03, "Zr117–Cl118": 4.17}, "other_bonds_since_the_reactants": "La112–Cl118 formed, and H109–La112 and La112–O115 parted"}, {"state": "intermediate 2", "is": "a minimum", "energy_eV": -1.43, "lengths_Å": {"H116–Cl118": 1.87, "Zr117–O115": 1.91, "O115–H116": 1.03, "Zr117–Cl118": 4.52}, "stiff_vibrations_per_cm": [2583, 3051, 3578], "bonded_neighbours_Å": {"O115": "H116 1.03, Zr117 1.91, La112 2.77", "H116": "O115 1.03", "Zr117": "O115 1.91, Cl119 2.32, Cl121 2.35, Cl120 2.37", "Cl118": "La112 2.77"}, "bader_charges_e": {"O115": -1.28, "H116": 0.63, "Zr117": 2.42, "Cl118": -0.7}, "gap_eV": {"r²SCAN+rVV10": 4.01, "HSE06-D3(BJ)": 4.95}, "dipole_e_Å": -0.29, "other_bonds_since_the_reactants": "La112–Cl118 formed, and H109–La112 and La112–O115 parted"}, {"state": "saddle 2", "is": "a saddle", "energy_eV": -1.07, "lengths_Å": {"H116–Cl118": 1.29, "Zr117–O115": 1.83, "O115–H116": 2.19, "Zr117–Cl118": 4.24}, "angles_deg": {"O115–H116–Cl118": 123, "Zr117–Cl118–H116": 21, "H116–O115–Zr117": 99, "Cl118–Zr117–O115": 40}, "stiff_vibrations_per_cm": [2844, 3380, 3390], "bonded_neighbours_Å": {"O115": "Zr117 1.83, La112 2.42", "H116": "Cl118 1.29", "Zr117": "O115 1.83, Cl119 2.36, Cl121 2.40, Cl120 2.41", "Cl118": "H116 1.29, La112 3.27"}, "bader_charges_e": {"O115": -1.19, "H116": 0.32, "Zr117": 2.37, "Cl118": -0.32}, "gap_eV": {"r²SCAN+rVV10": 4.87, "HSE06-D3(BJ)": 6.04}, "dipole_e_Å": -0.17, "other_bonds_since_the_reactants": "La112–Cl118 formed, and H109–La112 parted"}, {"state": "intermediate 3", "is": "a minimum", "energy_eV": -1.09, "lengths_Å": {"H116–Cl118": 1.3, "Zr117–O115": 1.82, "O115–H116": 2.73, "Zr117–Cl118": 4.19}, "other_bonds_since_the_reactants": "La112–Cl118 formed, and H109–La112 parted"}, {"state": "the path's end", "is": "a minimum", "energy_eV": -1.13, "lengths_Å": {"H116–Cl118": 1.31, "Zr117–O115": 1.82, "O115–H116": 2.88, "Zr117–Cl118": 4.18}, "stiff_vibrations_per_cm": [2550, 3068, 3356], "bonded_neighbours_Å": {"O115": "Zr117 1.82, La112 2.38", "H116": "Cl118 1.31", "Zr117": "O115 1.82, Cl119 2.36, Cl121 2.41, Cl120 2.41", "Cl118": "H116 1.31, La112 3.18"}, "bader_charges_e": {"O115": -1.17, "H116": 0.36, "Zr117": 2.37, "Cl118": -0.38}, "gap_eV": {"r²SCAN+rVV10": 4.91, "HSE06-D3(BJ)": 6.08}, "dipole_e_Å": -0.29, "other_bonds_since_the_reactants": "La112–Cl118 formed, and H109–La112 parted"}, {"state": "the surface after the step", "is": "a minimum", "lengths_Å": {"Zr117–O115": 1.83}, "stiff_vibrations_per_cm": [3384, 3388], "bonded_neighbours_Å": {"O115": "Zr117 1.83, La112 2.35", "Zr117": "O115 1.83, Cl119 2.36, Cl121 2.40, Cl120 2.41"}, "bader_charges_e": {"O115": -1.19, "Zr117": 2.38}, "gap_eV": {"r²SCAN+rVV10": 4.89, "HSE06-D3(BJ)": 6.05}, "band_edges_from_the_vacuum_eV": {"r²SCAN+rVV10": {"highest_filled": -7.66, "lowest_empty": -2.77}, "HSE06-D3(BJ)": {"highest_filled": -8.52, "lowest_empty": -2.47}}, "dipole_e_Å": -0.22, "other_bonds_since_the_reactants": "H109–La112 parted"}, {"state": "the leaving gas", "is": "a molecule of HCl", "lengths_Å": {"H116–Cl118": 1.28}, "stiff_vibrations_per_cm": [2976], "bonded_neighbours_Å": {"H116": "Cl118 1.28", "Cl118": "H116 1.28"}, "bader_charges_e": {"H116": 0.3, "Cl118": -0.3}, "homo_lumo_gap_eV": {"r²SCAN+rVV10": 7.79, "HSE06-D3(BJ)": 8.3}}]}, "structures": {"about": "Positions in Å of the reacting groups and the atoms that hold them, with the vacuum along +z. The slab is periodic in its plane, so two bonded atoms may be printed a cell apart. The minima and saddles are r²SCAN+rVV10's.", "the path's start": "La112 4.57 0.41 15.20; O115 5.65 2.62 15.63; H116 5.31 3.34 15.08; Zr117 7.25 2.88 16.85; Cl118 7.11 5.22 16.19; Cl119 7.25 3.35 19.15; Cl120 6.71 0.45 17.29; Cl121 9.32 2.43 15.83", "saddle 1": "La112 4.70 0.49 15.12; O115 6.78 1.58 15.94; H116 6.66 2.70 15.83; Zr117 8.53 1.32 16.71; Cl118 6.65 4.33 15.79; Cl119 8.39 1.69 19.01; Cl120 9.08 -0.96 16.35; Cl121 10.15 2.67 15.72", "saddle 2": "La112 4.77 0.51 15.19; O115 6.72 0.84 16.59; H116 6.63 3.02 16.35; Zr117 8.49 0.66 17.01; Cl118 5.80 3.60 15.56; Cl119 8.70 0.59 19.35; Cl120 9.27 -1.36 15.95; Cl121 9.49 2.64 16.09", "the path's end": "La112 4.72 0.43 15.22; O115 6.43 0.39 16.87; H116 7.38 2.90 15.81; Zr117 8.17 0.17 17.38; Cl118 6.22 3.23 15.29; Cl119 8.31 0.00 19.72; Cl120 8.95 -1.79 16.21; Cl121 9.28 2.12 16.49"}, "notes_on_the_results": {"doubts": ["Another proposed path, which might be lower, came to nothing in DFT. It reacted in another way first.", "This path's product lies 0.9 eV above the lowest that was found in r²SCAN+rVV10, so the rise to it is this path's alone, and the step's may be far lower.", "The prepared hydroxide is metastable. "]}, "run_times": ["search for the lowest product with the learned potential PET-MAD and D3(BJ), 4 runs (121 to 143 atoms): 444 to 735 s each on 16 vCPUs (AMD EPYC, Intel Xeon).", "first guesses at the step's saddles with the learned potential PET-MAD and D3(BJ), 4 runs (121 to 143 atoms): 485 to 854 s each on 16 vCPUs (AMD EPYC).", "relaxations with a learned potential, and not DFT, 5 runs (116 to 132 atoms): 22 to 71 s each on one shared H100.", "checks of the proposed structures with the learned potential PET-MAD and D3(BJ), 5 runs (121 to 143 atoms): 29 to 562 s each on 8 vCPUs (AMD EPYC, Intel Xeon).", "r²SCAN+rVV10 relaxation in VASP, with the learned potential PET-MAD choosing the steps (112 atoms): 765 s on 16 vCPUs (AMD EPYC).", "r²SCAN+rVV10 single point in VASP, after a rough start in RPBE, 32 runs (112 to 132 atoms): 249 to 1,367 s each on 32 vCPUs (AMD EPYC, Intel Xeon).", "r²SCAN+rVV10 relaxation of a molecule in VASP, with the learned potential PET-MAD choosing the steps, 4 runs (2 to 31 atoms): 65 to 3,383 s each on 8 vCPUs (AMD EPYC, Intel Xeon).", "r²SCAN+rVV10 single point of a molecule in VASP, after a rough start in RPBE, 4 runs (2 to 31 atoms): 86 to 717 s each on 8 vCPUs (AMD EPYC, Intel Xeon).", "r²SCAN+rVV10 relaxation in VASP, with the learned potential PET-MAD choosing the steps, 24 runs (116 to 132 atoms): 411 to 3,560 s each on 32 vCPUs (AMD EPYC, Intel Xeon).", "search for the step's paths with the learned potential PET-MAD and D3(BJ) (121 atoms): 6,813 s on 16 vCPUs (AMD EPYC).", "searches for saddles and their ends with a learned potential, and not DFT, 3 runs (121 atoms): 25 to 101 s each on one shared H100.", "turning groups about their bonds, with no energies: 3 s on 4 vCPUs (AMD EPYC).", "r²SCAN+rVV10 search for saddles and their ends in VASP, with the learned potential PET-MAD choosing the steps (121 atoms): 27,109 s on 32 vCPUs (AMD EPYC).", "relaxations with the learned potential PET-MAD and D3(BJ), 2 runs (119 atoms): 64 to 266 s each on 16 vCPUs (AMD EPYC).", "rev-vdW-DF2 single point in VASP, after a rough start in RPBE, 8 runs (116 to 121 atoms): 342 to 1,283 s each on 16 vCPUs (AMD EPYC, Intel Xeon).", "RPBE single point in VASP, after a rough start in RPBE, 8 runs (116 to 121 atoms): 334 to 935 s each on 16 vCPUs (AMD EPYC, Intel Xeon).", "HSE06-D3(BJ) single point in VASP, after a rough start in RPBE, 8 runs (116 to 121 atoms): 405 to 5,327 s each on 32 vCPUs (AMD EPYC, Intel Xeon).", "rev-vdW-DF2 single point of a molecule in VASP, after a rough start in RPBE, 2 runs (2 to 5 atoms): 59 to 103 s each on 8 vCPUs (AMD EPYC).", "RPBE single point of a molecule in VASP, after a rough start in RPBE, 2 runs (2 to 5 atoms): 21 to 34 s each on 8 vCPUs (AMD EPYC).", "HSE06-D3(BJ) single point of a molecule in VASP, after a rough start in RPBE, 2 runs (2 to 5 atoms): 38 to 48 s each on 8 vCPUs (AMD EPYC).", "r²SCAN+rVV10 force constants by finite differences in VASP, 7 runs (116 to 121 atoms): 3,001 to 9,629 s each on 32 vCPUs (AMD EPYC, Intel Xeon).", "r²SCAN+rVV10 force constants by finite differences in VASP, 2 runs (2 to 5 atoms): 378 to 1,954 s each on 8 vCPUs (AMD EPYC)."]}